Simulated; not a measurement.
{"formula": "C10H20N2NiS4", "space_group": "P2_1/c", "property": "Bader charges", "method": {"name": "r²SCAN+rVV10, with Bader's analysis of the density", "program": "our DFT code", "known_error": "In our tests on over 100 crystals, our DFT code's and VASP's mean charges of an element differed by 0.01 e in the median, and by about 0.3 e at most, in perchlorates, where our DFT code's match a calculation with all the electrons."}, "notes": ["Sites are numbered by element in the order of the structure's list, and are given only where an element's atoms differ by 0.05 e or more.", "A Bader charge is not an oxidation state: in a salt it's usually smaller, and in an alloy it also counts how the atoms share the space.", "Our own script averages the atoms' charges, and gives any maximum of the density on a bond between two like atoms of a non-metal or metalloid to those atoms."], "caution": "The crystal's structure or ground state is in some doubt; see the notes after the results.", "structure": {"cell": {"a": 5.886, "b": 11.323, "c": 11.421, "beta": 96.19}, "sites": [["N", "4e", 0.2482, 0.2457, 0.2304], ["H", "4e", 0.0658, 0.6731, 0.754], ["H", "4e", 0.0675, 0.5305, 0.1947], ["H", "4e", 0.0941, 0.0719, 0.5791], ["H", "4e", 0.1643, 0.1228, 0.8447], ["H", "4e", 0.3384, 0.0287, 0.6744], ["H", "4e", 0.3133, 0.214, 0.4675], ["H", "4e", 0.3488, 0.0767, 0.397], ["H", "4e", 0.4116, 0.6504, 0.0285], ["H", "4e", 0.421, 0.6779, 0.2476], ["H", "4e", 0.4593, 0.6856, 0.6774], ["Ni", "2a", 0, 0, 0], ["C", "4e", 0.1147, 0.1489, 0.7533], ["C", "4e", 0.1563, 0.0488, 0.6697], ["C", "4e", 0.1698, 0.1668, 0.1511], ["C", "4e", 0.4263, 0.1631, 0.417], ["C", "4e", 0.4653, 0.2273, 0.3039], ["S", "4e", 0.0941, 0.671, 0.4294], ["S", "4e", 0.3136, 0.0428, 0.1131]], "relaxed_in": "r²SCAN+rVV10", "starting_structure": "a measured one from the Crystallography Open Database"}, "values": {"mean_charges_e": {"N": -1.28, "H": 0.04, "Ni": 0.56, "C": 0.17, "S": -0.09}, "charges_of_unlike_sites_e": {"H1": 0.05, "H2": 0.03, "H3": 0.02, "H4": 0.06, "H5": 0.02, "H6": 0.03, "H7": 0.01, "H8": 0.03, "H9": 0.06, "H10": 0.05, "C1": 0.33, "C2": -0.02, "C3": 0.2, "C4": -0.02, "C5": 0.33}, "mean_basin_volumes_Å3": {"N": 11.0, "H": 6.7, "Ni": 12.9, "C": 8.9, "S": 27.7}}, "ground_state": {"method": "r²SCAN+rVV10", "program": "our DFT code", "energy_above_hull_meV_per_atom": 110, "magnetic_order": "none"}, "notes_on_the_results": {"notes": ["The basins leave out 3% of the cell, where the density is under 0.001 electrons per bohr³.", "The remaining notes are on the crystal's structure and ground state.", "Its volume ends 8% smaller than in the measured structure from which it began. The calculation leaves out thermal and zero-point expansion.", "In our tests on crystals of molecules, so narrow a gap in r²SCAN+rVV10 was typically 40 to 50% narrower than HSE06's."]}, "run_times": {"this_property": ["Our DFT code, r²SCAN+rVV10 single point with Bader charges (74 atoms, 60 k-points): 37 s on 16 vCPUs (AMD EPYC)."]}}